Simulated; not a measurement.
{"series": "surface segregation, as the face changes (dopant: In; its sublattice: cation sites; crystal: GaN; cover: none)", "what_changes": "the face", "about": "These values are gathered from the members' own records, and the series may have further members that aren't given here. A pair of members is compared in the methods that have both. The methods disagree on it if two put it in opposite orders, each by more than any stated margin, and it's otherwise too close to tell if one is within that margin. Signs are counted likewise. A percentage is null where the mean size is within the margin. Agreement between methods doesn't show that they're right.", "quantities": [{"quantity": "the segregation energy from a deep layer to the lowest site in the outermost layer of the atoms that it replaces, with any cover left in place, in eV", "methods_and_checks": ["Plane-wave PAW DFT on slabs in the DFT code, with no zero-point terms. The structures were relaxed with r²SCAN+rVV10, and any other method is a single point on those. This sort of step missed our check against measurements. Against 6 measured segregation enthalpies on Si(001) and Ge(001), r²SCAN+rVV10 was off by 0.29 eV on average (53% of their mean size), and too low in 4. On the same structures the error was 0.30 eV (53%) in HSE06-D3(BJ), 0.26 eV (47%) in rev-vdW-DF2, 0.28 eV (51%) in RPBE. Of 9 differences over 0.3 eV between those cases, r²SCAN+rVV10 had the right sign in 8, and was off by 0.39 eV (72%) on average. The references are all one laboratory's, from growth that may not have reached equilibrium, and no compound was checked. RPBE has no dispersion term, so can put a state that dispersion binds, as it does a large adsorbed molecule, far too high. The methods' agreement is therefore also counted without it. "], "members": [{"member": "(000-1)-2×2 with metal adatoms", "r²SCAN+rVV10": -1.07, "HSE06-D3(BJ)": -0.88, "rev-vdW-DF2": -1.18, "RPBE": -1.24}, {"member": "(0001)-2×2 with metal adatoms", "r²SCAN+rVV10": -1.3, "HSE06-D3(BJ)": -1.31, "rev-vdW-DF2": -1.37, "RPBE": -1.45}, {"member": "(10-10)", "r²SCAN+rVV10": -0.28, "HSE06-D3(BJ)": -0.21, "rev-vdW-DF2": -0.31, "RPBE": -0.33, "ωB97M-V": -0.18}, {"member": "(11-20)", "r²SCAN+rVV10": -0.28, "HSE06-D3(BJ)": -0.21, "rev-vdW-DF2": -0.36, "RPBE": -0.41, "ωB97M-V": -0.19}], "agreement": {"margin": 0.03, "all methods but RPBE": {"on_each_member's_sign": {"agree": 4, "disagree": 0}, "on_each_pair's_order": {"agree": 5, "disagree": 0, "too_close_to_tell": 1}}, "all methods": {"on_each_member's_sign": {"agree": 4, "disagree": 0}, "on_each_pair's_order": {"agree": 5, "disagree": 0, "too_close_to_tell": 1}}, "HSE06-D3(BJ) against r²SCAN+rVV10": {"on_each_member's_sign": {"agree": 4, "disagree": 0}, "on_each_pair's_order": {"agree": 5, "disagree": 0, "too_close_to_tell": 1}, "mean_difference": 0.08, "mean_absolute_difference_as_percent_of_the_mean_size": 11.6, "mean_absolute_difference_in_changes_between_members_as_percent_of_their_mean_size": 15.6}, "rev-vdW-DF2 against r²SCAN+rVV10": {"on_each_member's_sign": {"agree": 4, "disagree": 0}, "on_each_pair's_order": {"agree": 5, "disagree": 0, "too_close_to_tell": 1}, "mean_difference": -0.0725, "mean_absolute_difference_as_percent_of_the_mean_size": 9.9, "mean_absolute_difference_in_changes_between_members_as_percent_of_their_mean_size": 6.5}, "ωB97M-V against r²SCAN+rVV10": {"on_each_member's_sign": {"agree": 2, "disagree": 0}, "on_each_pair's_order": {"agree": 0, "disagree": 0, "too_close_to_tell": 1}, "mean_difference": 0.095, "mean_absolute_difference_as_percent_of_the_mean_size": 33.9, "mean_absolute_difference_in_changes_between_members_as_percent_of_their_mean_size": null}, "RPBE against r²SCAN+rVV10": {"on_each_member's_sign": {"agree": 4, "disagree": 0}, "on_each_pair's_order": {"agree": 5, "disagree": 0, "too_close_to_tell": 1}, "mean_difference": -0.125, "mean_absolute_difference_as_percent_of_the_mean_size": 17.1, "mean_absolute_difference_in_changes_between_members_as_percent_of_their_mean_size": 9.9}}}, {"quantity": "the segregation energy from a deep layer to the lowest site in the second outermost layer of the atoms that it replaces, with any cover left in place, in eV", "methods_and_checks": ["Plane-wave PAW DFT on slabs in the DFT code, with no zero-point terms. The structures were relaxed with r²SCAN+rVV10, and any other method is a single point on those. This sort of step missed our check against measurements. Against 6 measured segregation enthalpies on Si(001) and Ge(001), r²SCAN+rVV10 was off by 0.29 eV on average (53% of their mean size), and too low in 4. On the same structures the error was 0.30 eV (53%) in HSE06-D3(BJ), 0.26 eV (47%) in rev-vdW-DF2, 0.28 eV (51%) in RPBE. Of 9 differences over 0.3 eV between those cases, r²SCAN+rVV10 had the right sign in 8, and was off by 0.39 eV (72%) on average. The references are all one laboratory's, from growth that may not have reached equilibrium, and no compound was checked. RPBE has no dispersion term, so can put a state that dispersion binds, as it does a large adsorbed molecule, far too high. The methods' agreement is therefore also counted without it. "], "members": [{"member": "(000-1)-2×2 with metal adatoms", "r²SCAN+rVV10": -1.12, "HSE06-D3(BJ)": -1.13, "rev-vdW-DF2": -1.01, "RPBE": -1.01}, {"member": "(0001)-2×2 with metal adatoms", "r²SCAN+rVV10": -0.81, "HSE06-D3(BJ)": -0.77, "rev-vdW-DF2": -0.81, "RPBE": -0.82}, {"member": "(10-10)", "r²SCAN+rVV10": 0.03, "HSE06-D3(BJ)": 0.05, "rev-vdW-DF2": 0.02, "RPBE": -0.01, "ωB97M-V": 0.06}, {"member": "(11-20)", "r²SCAN+rVV10": -0.05, "HSE06-D3(BJ)": -0.03, "rev-vdW-DF2": -0.06, "RPBE": -0.08, "ωB97M-V": -0.03}], "agreement": {"margin": 0.03, "all methods but RPBE": {"on_each_member's_sign": {"agree": 2, "disagree": 0, "too_close_to_tell": 2}, "on_each_pair's_order": {"agree": 6, "disagree": 0}}, "all methods": {"on_each_member's_sign": {"agree": 2, "disagree": 0, "too_close_to_tell": 2}, "on_each_pair's_order": {"agree": 6, "disagree": 0}}, "HSE06-D3(BJ) against r²SCAN+rVV10": {"on_each_member's_sign": {"agree": 2, "disagree": 0, "too_close_to_tell": 2}, "on_each_pair's_order": {"agree": 6, "disagree": 0}, "mean_difference": 0.0175, "mean_absolute_difference_as_percent_of_the_mean_size": 4.5, "mean_absolute_difference_in_changes_between_members_as_percent_of_their_mean_size": 3.6}, "rev-vdW-DF2 against r²SCAN+rVV10": {"on_each_member's_sign": {"agree": 3, "disagree": 0, "too_close_to_tell": 1}, "on_each_pair's_order": {"agree": 6, "disagree": 0}, "mean_difference": 0.0225, "mean_absolute_difference_as_percent_of_the_mean_size": 6.5, "mean_absolute_difference_in_changes_between_members_as_percent_of_their_mean_size": 8.8}, "ωB97M-V against r²SCAN+rVV10": {"on_each_member's_sign": {"agree": 0, "disagree": 0, "too_close_to_tell": 2}, "on_each_pair's_order": {"agree": 1, "disagree": 0}, "mean_difference": 0.025, "mean_absolute_difference_as_percent_of_the_mean_size": 62.5, "mean_absolute_difference_in_changes_between_members_as_percent_of_their_mean_size": 12.5}, "RPBE against r²SCAN+rVV10": {"on_each_member's_sign": {"agree": 3, "disagree": 0, "too_close_to_tell": 1}, "on_each_pair's_order": {"agree": 6, "disagree": 0}, "mean_difference": 0.0075, "mean_absolute_difference_as_percent_of_the_mean_size": 9.5, "mean_absolute_difference_in_changes_between_members_as_percent_of_their_mean_size": 11.2}}}]}